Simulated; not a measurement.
{"formula": "Ir3Sn4", "space_group": "R-3m", "property": "Bader charges", "method": {"name": "r²SCAN, with Bader's analysis of the density", "program": "our DFT code", "known_error": "In our tests on over 100 crystals, our DFT code's and VASP's mean charges of an element differed by 0.01 e in the median, and by about 0.3 e at most, in perchlorates, where our DFT code's match a calculation with all the electrons."}, "notes": ["Sites are numbered by element in the order of the structure's list, and are given only where an element's atoms differ by 0.05 e or more.", "A Bader charge is not an oxidation state: in a salt it's usually smaller, and in an alloy it also counts how the atoms share the space.", "Our own script averages the atoms' charges, and gives any maximum of the density on a bond between two like atoms of a non-metal or metalloid to those atoms.", "Electrons between the atoms, as in an electride, count as an atom's unless the density has a maximum there.", "The values leave out spin–orbit coupling."], "structure": {"cell": {"a": 4.168, "c": 28.382}, "sites": [["Ir", "3a", 0, 0, 0], ["Ir", "6c", 0, 0, 0.097], ["Sn", "6c", 0, 0, 0.1985], ["Sn", "6c", 0, 0, 0.3788]], "relaxed_in": "r²SCAN", "starting_structure": "a calculated one from the Alexandria database"}, "values": {"mean_charges_e": {"Ir": -1.06, "Sn": 0.8}, "charges_of_unlike_sites_e": {"Ir1": -0.93, "Ir2": -1.13}, "mean_basin_volumes_Å3": {"Ir": 22.6, "Sn": 18.6}}, "ground_state": {"method": "r²SCAN", "program": "our DFT code", "energy_above_hull_meV_per_atom": 30, "magnetic_order": "none"}, "run_times": {"this_property": ["Our DFT code, r²SCAN single point with Bader charges (7 atoms, 722 k-points): 19 s on 4 vCPUs (AMD EPYC)."]}}